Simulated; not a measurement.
{"molecule": "CrO2Cl(NH2)", "what": "The cross section and rate for the ionisation of amidochlorodioxochromium by electrons, with its polarisability, in the gas", "formula": "H2ClCrNO2", "ligands": {"NH2": "amido"}, "about": "Each species is calculated as one molecule in vacuum, in its lowest form found. Molecules are chosen to fill series, and some have never been made.", "method": {"structure": "The lowest form found of the neutral, a singlet, from starts that the learned potential OrbMol-v2 proposed. It was relaxed in ωB97X-D3(BJ), in PySCF.", "cross_section": "The binary-encounter-Bethe (BEB) model of Kim and Rudd (Phys. Rev. A 50, 3954), a formula with no fitted constant, on the binding and kinetic energies of Hartree–Fock orbitals from PySCF 2.15.1. Those are in def2-TZVP. The level with the largest share (96%) of the orbital that ωB97X-D3(BJ)'s ion lacks is moved to ωB97M-V's vertical ionisation energy, as is any that lies above that, and the others keep Hartree–Fock's energies, which are often too deep. The rates depend strongly on those levels, so they're rougher than the peak. It's the total over all the ions that a collision gives, but leaves out excitation followed by autoionisation. Orbitals of like energies are listed together. Atoms beyond Ne have that basis uncontracted, and SBKJC core potentials, after Huo and Kim (Chem. Phys. Lett. 319, 576). Ionisation from those cores is left out.", "on_G₀W₀'s_levels": "The same sum, on ωB97X-D3(BJ)'s orbitals in that basis, with their binding energies from PySCF's G₀W₀ (density-fitted, by analytic continuation), and with no level moved. Each estimates a band of the photoelectron spectrum, without spin–orbit coupling, though beyond about 20 eV a real band often breaks up into satellites. Levels that DFT puts deeper than 40 eV only keep DFT's energies, and are marked so. A level's make-up is Löwdin's, in the free atoms' orbitals.", "dipole_and_polarisability": "ωB97M-V without its VV10 term, in PySCF, with all electrons in x2c-TZVPPall and diffuse functions. The polarisability is the electronic part alone, from the dipole in small static fields."}, "checks_against_measurements": ["On 1 measured peak cross section of a transition metal's compound, BEB on Hartree–Fock's levels is off by 0.30 Å² (2.0%), but that is too few to judge. BEB on G₀W₀'s levels is off by 9.7%.", "The rates, and the cross sections away from the peak, aren't checked.", "On 23 measured first photoelectron bands of transition metals' compounds (mostly closed shells), G₀W₀ is off by a mean of 0.25 eV (2.6%) and at most 0.7 eV, which passes the limit of 5% that was set beforehand. Their deeper levels aren't checked.", "On 16 measured polarisabilities (of hydrides, halides, three metallocenes and OsO4), ωB97M-V is off by a mean of 0.31 Å³ (3.6%), which passes the limit of 6% that was set beforehand, as do its trends. It had no case like this one, so this counts as unchecked."], "doubts": ["Some of these results are doubtful; see the notes after them."], "vertical_ionisation_energy_eV": {"ωB97M-V": 10.79, "PBE0-D3(BJ)": 10.62, "r²SCAN-D4": 10.51, "B2GP-PLYP-D3(BJ)": 13.77, "CCSD(T)": 11.07}, "Hartree–Fock_orbitals_[binding_eV,kinetic_eV,electrons]": [[11.9, 38.7, 2, "moved to the ionisation energy"], [12.6, 30.7, 2], [13.5, 37.5, 2], [14.3, 36.3, 2], [14.3, 62.7, 2], [15.3, 53.0, 2], [16.1, 72.5, 4], [17.4, 64.6, 2], [17.8, 91.8, 2], [18.3, 75.4, 2], [19.9, 40.0, 2], [29.4, 16.5, 2], [32.1, 53.1, 2], [35.5, 86.6, 4], [68.8, 85.1, 6], [104.3, 46.8, 2], [425.1, 601.9, 2], [561.9, 794.7, 4]], "BEB_cross_section_Å²": {"12 eV": 0.119, "15 eV": 0.754, "20 eV": 2.72, "30 eV": 6.03, "50 eV": 9.2, "70 eV": 10.2, "100 eV": 10.4, "200 eV": 8.84, "500 eV": 5.51, "1000 eV": 3.42}, "its_peak": {"eV": 90, "Å²": 10.4}, "BEB_rate_coefficient_for_Maxwellian_electrons_m³_per_s": {"kT = 2 eV": {"value": 1.1e-16, "with_the_methods'_highest_and_lowest_ionisation_energies": [4.9e-17, 1.3e-16]}, "kT = 3 eV": {"value": 1.2e-15, "with_the_methods'_highest_and_lowest_ionisation_energies": [7.1e-16, 1.3e-15]}, "kT = 5 eV": {"value": 9.6e-15, "with_the_methods'_highest_and_lowest_ionisation_energies": [7.1e-15, 9.9e-15]}, "kT = 10 eV": {"value": 5.9e-14, "with_the_methods'_highest_and_lowest_ionisation_energies": [5e-14, 6e-14]}}, "on_G₀W₀'s_levels": {"G₀W₀_levels_[binding_eV,kinetic_eV,electrons,make-up]": [[10.9, 39.6, 2, "50% Cl 3p, 39% N 2p"], [11.4, 36.1, 2, "76% Cl 3p, 24% O 2p"], [12.2, 43.8, 2, "35% Cl 3p, 34% O 2p"], [12.2, 59.2, 2, "78% O 2p"], [13.0, 37.7, 2, "61% Cl 3p, 31% O 2p"], [13.7, 56.4, 2, "50% O 2p"], [14.0, 79.9, 2, "42% O 2p, 35% Cr 3d"], [14.3, 78.7, 2, "53% O 2p, 36% Cr 3d"], [15.0, 93.1, 2, "54% O 2p, 33% Cr 3d"], [15.1, 73.1, 2, "39% O 2p, 30% Cr 3d"], [15.7, 77.5, 2, "36% Cr 3d, 31% N 2p"], [18.3, 40.2, 2, "61% N 2p, 27% H 1s"], [24.7, 16.8, 2, "91% Cl 3s"], [27.7, 54.2, 2, "63% N 2s, 28% H 1s"], [29.2, 88.1, 4, "84% O 2s"], [57.9, 83.5, 6, "97% Cr 3p", "DFT's"], [87.9, 45.9, 2, "96% Cr 3s", "DFT's"], [393.6, 601.4, 2, "100% N 1s", "DFT's"], [524.8, 793.9, 4, "100% O 1s", "DFT's"]], "BEB_cross_section_Å²": {"12 eV": 0.148, "15 eV": 1.29, "20 eV": 3.9, "30 eV": 7.63, "50 eV": 11.1, "70 eV": 12.1, "100 eV": 12.2, "200 eV": 10.3, "500 eV": 6.36, "1000 eV": 3.94}, "its_peak": {"eV": 86, "Å²": 12.3}, "BEB_rate_coefficient_for_Maxwellian_electrons_m³_per_s": {"kT = 2 eV": 1.8e-16, "kT = 3 eV": 1.8e-15, "kT = 5 eV": 1.3e-14, "kT = 10 eV": 7.6e-14}, "agreement": "Its first level, at 10.94 eV, is 1% above ωB97M-V's vertical ionisation energy. Its peak is 18% above that on Hartree–Fock's levels, and its rate at kT = 3 eV is 49% above theirs."}, "in_ωB97M-V": {"dipole_moment_D": 3.8, "mean_polarisability_Å³": 9.63}, "atoms_in_ωB97X-D3(BJ)_Å": "Cr 0.000 0.000 0.000; O -1.232 -0.563 -0.730; O 0.974 -1.111 0.431; Cl -0.654 1.066 1.740; N 0.850 1.103 -1.094; H 0.394 1.548 -1.878; H 1.858 1.174 -1.117", "notes_on_the_results": {"doubts": ["The double hybrid lies 2.98 eV outside the other functionals' range for the vertical ionisation energy. Either side may be wrong, as where one determinant describes a species badly.", "In the reference determinant of CCSD(T), CrO2Cl(NH2)⁺ at the neutral's structure is a mixture of spins (⟨S²⟩ is 1.40, against 0.75 for a pure doublet), which makes CCSD(T) and B2GP-PLYP-D3(BJ) less sure."]}, "run_times": ["ωB97X-D3(BJ) relaxations of a neutral species, with its vibrations, and its single points in four functionals and with spin–orbit coupling, and its ions at that structure, its Hartree–Fock orbitals and its dipole in small fields, in PySCF (7 atoms): 730 s on 4 vCPUs (AMD EPYC).", "ωB97X-D3(BJ) single points of a neutral and its cation, with the neutral's Hartree–Fock orbitals and G0W0 levels, in PySCF (7 atoms): 74 s on 4 vCPUs (Intel Xeon)."]}